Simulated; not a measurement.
{"formula": "Ba2NiOsO6", "space_group": "P-3m1", "property": "relaxed structure and formation energy", "method": {"name": "r²SCAN+U (U = 2.4 eV on Ni)", "program": "dft", "known_error": "On oxides and halides with a U in our tests, it missed measured formation enthalpies by 0.03 eV per atom and volumes by 1% on average. Its competing phases and elements may have used any of our builds. Put on one zero, their energies agreed within 0.13 meV per atom in nine of ten, but about one magnetic run in fifty ended in another state."}, "notes": ["The energies of the metals with a U, and of O₂, F₂ and Cl₂, each have a shift that is fitted to measured formation enthalpies.", "The states at the Fermi level are averaged over about 0.1 eV.", "A label such as Ba1 counts that element's sites, in the structure's order.", "The formation energy is relative to bcc Ba, Ni's fitted energy, hcp Os and O₂'s fitted energy.", "The magnetic orders were compared without spin–orbit coupling, which is strong on Os, and can change which is lowest.", "r²SCAN+U can choose the wrong magnetic order, or give one to a crystal that really has none."], "caution": "Some of these results are doubtful; see the notes after them.", "structure": {"cell": {"a": 5.742, "c": 14.095}, "sites": [["Ba", "2c", 0, 0, 0.2489], ["Ba", "2d", "1/3", "2/3", 0.0901], ["Ba", "2d", "1/3", "2/3", 0.4032], ["Ni", "1a", 0, 0, 0], ["Ni", "2d", "1/3", "2/3", 0.6516], ["Os", "1b", 0, 0, 0.5], ["Os", "2d", "1/3", "2/3", 0.8417], ["O", "6i", 0.1588, 0.8412, 0.5772], ["O", "6i", 0.1722, 0.8278, 0.9166], ["O", "6i", 0.5145, 0.4855, 0.2449]], "relaxed_in": "r²SCAN+U (U = 2.4 eV on Ni)", "before_relaxation": {"source": "a measured one from the Crystallography Open Database", "space_group": "P-3m1", "cell": {"a": 5.735, "c": 14.076}, "sites": [["Ba", "2c", 0, 0, 0.25], ["Ba", "2d", "1/3", "2/3", 0.101], ["Ba", "2d", "1/3", "2/3", 0.413], ["Ni", "1a", 0, 0, 0], ["Ni", "2d", "1/3", "2/3", 0.658], ["Os", "1b", 0, 0, 0.5], ["Os", "2d", "1/3", "2/3", 0.842], ["O", "6i", 0.1667, 0.8333, 0.5833], ["O", "6i", 0.1667, 0.8333, 0.9167], ["O", "6i", 0.5, 0.5, 0.25]]}}, "values": {"formation_energy_eV_per_atom": -2.147, "energy_above_hull_meV_per_atom": 0, "band_gap_eV": 0.0, "states_at_fermi_level_per_eV_per_atom": 0.53, "unenhanced_sommerfeld_coefficient_mJ_per_K2_per_mol_of_atoms": 1.26, "density_g_per_cm3": 7.67, "volume_Å3_per_atom": 13.41, "magnetic_order": "ferrimagnetic", "kind_of_order_is_decided_in_this_method": false, "net_moment_μB_per_formula_unit": 0.09, "formation_energy_with_spin_orbit_eV_per_atom": -2.154, "band_gap_with_spin_orbit_eV": 0.0, "states_at_fermi_level_with_spin_orbit_per_eV_per_atom": 0.41, "dimensions_of_bonding": 3, "is_polar": false, "nearest_neighbours_Å": {"Os–O": 1.92, "Ni–O": 2.03, "Ba–O": 2.83}, "neighbours": {"Ba1 and Ba2": "12 O at 2.83 to 2.92 Å", "Ba3": "12 O (3 at 2.87, 6 at 2.89 and 3 at 3.00 Å) [BaO₁₂ cuboctahedron]", "Ni1 and Ni2": "6 O at 2.03 to 2.10 Å [NiO₆ octahedron, angles 77 to 96°]", "Os1 and Os2": "6 O at 1.92 to 1.94 Å [OsO₆ octahedron, angles 85 to 93°]", "O1, O2 and O3": "1 Os at 1.92 to 1.94 Å, 1 Ni at 2.03 to 2.10 Å (Os–O–Ni 83 to 179°) and 4 Ba at 2.83 to 3.00 Å"}, "shortest_distances_of_other_pairs_Å": {"Ni–Os": 2.68, "Ba–Ni": 3.4, "Ba–Os": 3.45, "Ba–Ba": 3.97}, "lowest_mixture_of_other_formulas": [{"formula": "Ba3NiOs2O9", "space_group": "P6_3/mmc", "share_of_atoms": 0.321, "formation_energy_eV_per_atom": -2.163, "structure_is_from": "OQMD"}, {"formula": "Ba11Os4O24", "space_group": "I4_1/a", "share_of_atoms": 0.279, "formation_energy_eV_per_atom": -2.455, "structure_is_from": "the Materials Project"}, {"formula": "Ba4NiOs2O12", "space_group": "R-3m", "share_of_atoms": 0.271, "formation_energy_eV_per_atom": -2.199, "structure_is_by_analogy": true}, {"formula": "NiO", "space_group": "Fm-3m", "share_of_atoms": 0.129, "formation_energy_eV_per_atom": -1.234, "structure_is_from": "the Materials Project"}], "energy_above_that_mixture_meV_per_atom": -13}, "measured": ["Measured at an unlisted temperature: a = 5.735 Å and c = 14.076 Å (Treiber and Kemmler-Sack, Zeitschrift für anorganische und allgemeine Chemie 470, 95, 1980; COD 1528935). The relaxed volume is 0.4% larger. In the measured cell, the relaxed fractional coordinates put every atom within 0.17 Å of its measured place. One Os atom's 6 nearest O in the measured crystal lie at a mean of 2.03 Å, and in the relaxed one the same atoms lie at a mean of 1.92 Å. Either the calculation or the measurement may be at fault, since published coordinates are often much less sure than the cell.", "Measured: saturation moment per atom 0.071 μB (powder, 5 K, SQUID isothermal magnetization).", "Measured: volume 13.36 Å³/atom (diffraction)."], "notes_on_the_results": {"notes": ["DFT reaches this structure both by itself and after a learned potential has taken the relaxation's first steps. No distortion of lower symmetry was looked for, except any that an order of spins or orbitals brings, so the crystal may be unstable against one.", "The values with spin–orbit coupling rest on a further run, with no atom moved and the spins started along c. All the others leave it out. The coupling's change in the states at the Fermi level is only rough, above all near a band's edge, since its tetrahedra aren't corrected for the bands' curvature. The states vary steeply with energy near the Fermi level, so their average can be far from the density at that level itself.", "The hull is built from a list of measured and predicted phases of these elements, in the same method. Most of those were relaxed by a learned potential and then loosely by DFT, which in a few left the potential's cell as it was. Where a further search of such a phase's structure and magnetic order ended lower and lowers the hull, that result counts.", "Through its 12 O, Ba1 shares faces with 6 Ba, 4 Ni and 4 Os, and corners with 12 Ba. Through its 12 O, Ba2 shares faces with 7 Ba, 3 Ni and 4 Os, and corners with 9 Ba and 3 Ni. Through its 12 O, Ba3 shares faces with 7 Ba, 4 Ni and 3 Os, and corners with 9 Ba and 3 Os. Through its 6 O, Ni1 shares faces with 8 Ba, and corners with 6 Os. Through its 6 O, Ni2 shares faces with 7 Ba and 1 Os, and corners with 3 Ba and 3 Os. Through its 6 O, Os1 shares faces with 8 Ba, and corners with 6 Ni. Through its 6 O, Os2 shares faces with 7 Ba and 1 Ni, and corners with 3 Ba and 3 Ni.", "Another structure of this formula, one from our own calculations in space group Fm-3m, lies 4 meV per atom below the crystal, which counts as a tie, and its volume is about 3% smaller.", "The relaxed crystal is itself among the listed phases, and the Materials Project or the COD lists a sample in its space group.", "The magnetic order is undecided, since the lowest states are too close to rank with confidence.", "The Os ions lie on a symmetry axis and, by a rough count from the net moment, may have their d level partly filled. Uniform strains that split it led to no clearly lower state, but no run started from a Jahn–Teller distortion that alternates from ion to ion. So r²SCAN+U could have missed a gap that needs such a distortion, or an order of the orbitals or charges.", "Occupations of the d shells' natural orbitals, out of 1 for each spin, with U = 2.4 eV on Ni: Ni1, majority 1.00 × 3, 0.99 × 2 and minority 0.99 × 3, 0.13 × 2; Ni2, majority 1.00 × 2, 0.99 × 3 and minority 0.99 × 3, 0.16 × 2.", "The electrons with a U may settle in several states, and this is the lowest that a search found in this cell.", "Its Fermi level lies about 0.2 eV below a gap of about 0.5 eV, with 3 holes between them for every 30 atoms.", "The crystal comes out as a metal with its U, which suits insulators: a U favours moments, and an order of charges or orbitals that would open a gap can be missed."]}, "run_times": {"relaxation_and_ground_state": ["The learned potential PET-OMat, first guess at the structure, which DFT may not use (30 atoms): 19 s on 4 vCPUs (Intel Xeon).", "r²SCAN+U single point, 5 runs (30 atoms, spin-polarised): from 21 s to 37 s (both of those: 36 k-points) on 4 vCPUs, summing to 2.1 min.", "r²SCAN+U single point (30 atoms, 243 k-points, spin-polarised): 60 s on 16 vCPUs (AMD EPYC).", "r²SCAN+U search for the lowest filling of the orbitals, 3 runs (30 atoms, 9 k-points, spin-polarised, light settings): 29 s to 2.2 min each on 4 vCPUs, summing to 4.1 min.", "r²SCAN+U relaxation (30 atoms, 144 k-points, spin-polarised, 6 steps): 36 s on 16 vCPUs (Intel Xeon 6975P-C).", "r²SCAN+U relaxation (30 atoms, 50 k-points, spin-polarised, 5 steps): 5 s on one H100 GPU.", "r²SCAN+U single point, 3 runs (30 atoms, light settings): from 25 s to 29 s (both of those: 36 k-points, spin-polarised) on 4 vCPUs (AMD EPYC), summing to 81 s.", "r²SCAN+U single point, 38 runs (spin-polarised): from 10 s (30 atoms, 50 k-points, light settings) to 7.6 min (120 atoms, 48 k-points, light settings) on 16 vCPUs (AMD EPYC), summing to 23 min.", "r²SCAN+U relaxation, 2 runs (spin-polarised): 44 s (30 atoms, 144 k-points, 5 steps) and 3.2 min (60 atoms, 48 k-points, 7 steps) on 16 vCPUs (AMD EPYC).", "r²SCAN+U single point with band energies, 2 runs (30 atoms, 243 k-points, spin-polarised): 28 s (bands at 5 k-points) and 55 s (bands at 69 k-points) on 16 vCPUs (AMD EPYC).", "r²SCAN+U single point with density of states (30 atoms, 50 k-points, 400-point k-mesh for the density of states, spin-polarised): 31 s on 16 vCPUs (AMD EPYC).", "r²SCAN+U+SOC single point with density of states (30 atoms, 50 k-points, 400-point k-mesh for the density of states): 8.7 min on 16 vCPUs (AMD EPYC).", "Together these used 11 vCPU-hours and 5 s of an H100."]}}